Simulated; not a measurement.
{"formula": "K2Cr2HAsO10", "space_group": "P3_221", "property": "electric field gradients and quadrupole couplings", "method": {"name": "r²SCAN", "program": "dft", "known_error": "In our tests on 74 crystals, 83 quadrupole couplings of various elements lay typically 10% from the measured ones, and within 25% four times in five, though small ones can be far off."}, "notes": ["The gradients are for atoms at rest. Vzz is the tensor's principal value of largest size. A coupling is the size of eQVzz/h, for the isotope's tabulated quadrupole moment Q (Stone, IAEA, INDC(NDS)-0833, 2021). A site's number counts its element's sites in the structure's order.", "Our tests had no ²H. Where water or a CH₃, NH₃ or NH₄ group turns, a measured coupling is an average, and can be far smaller.", "The remaining notes are on the crystal's structure and ground state.", "In a chromate or an alkali metal's vanadate, the gap in r²SCAN can be too wide, as four were by 15 to 23% in our tests."], "caution": "Some of these results are doubtful; see the notes after them.", "structure": {"cell": {"a": 7.653, "c": 14.347}, "sites": [["K", "3a", 0.4463, 0, "2/3"], ["K", "3b", 0.3578, 0, "1/6"], ["Cr", "6c", 0.0122, 0.4308, 0.5933], ["H", "3a", 0.062, 0, "2/3"], ["As", "3b", 0.8698, 0, "1/6"], ["O", "6c", 0.0482, 0.9591, 0.5853], ["O", "6c", 0.0958, 0.5895, 0.1513], ["O", "6c", 0.1407, 0.6109, 0.6647], ["O", "6c", 0.149, 0.3859, 0.0169], ["O", "6c", 0.1844, 0.3663, 0.5356]], "relaxed_in": "r²SCAN", "starting_structure": "a calculated one from the Materials Project"}, "values": {"sites": {"K1": {"Vzz_1e21_V_per_m2": 1.6, "asymmetry": 0.91, "isotope": "39K", "quadrupole_coupling_size_MHz": 2.34, "highest_NQR_line_MHz": 1.32}, "K2": {"Vzz_1e21_V_per_m2": -1.04, "asymmetry": 0.76, "isotope": "39K", "quadrupole_coupling_size_MHz": 1.51, "highest_NQR_line_MHz": 0.824}, "Cr": {"Vzz_1e21_V_per_m2": 5.26, "asymmetry": 0.32, "isotope": "53Cr", "quadrupole_coupling_size_MHz": 19.1, "highest_NQR_line_MHz": 9.71}, "H": {"Vzz_1e21_V_per_m2": 0.6, "asymmetry": 0.34, "isotope": "2H", "quadrupole_coupling_size_MHz": 0.042, "highest_NQR_line_MHz": 0.035}, "As": {"Vzz_1e21_V_per_m2": -8.23, "asymmetry": 0.39, "Vzz_axis": "at 36° to its shortest bond (to O)", "isotope": "75As", "quadrupole_coupling_size_MHz": 61.9, "highest_NQR_line_MHz": 31.7}, "O1": {"Vzz_1e21_V_per_m2": 14.1, "asymmetry": 0.41, "isotope": "17O", "quadrupole_coupling_size_MHz": 8.75, "highest_NQR_line_MHz": 2.55}, "O2": {"Vzz_1e21_V_per_m2": -5.02, "asymmetry": 0.68, "isotope": "17O", "quadrupole_coupling_size_MHz": 3.11, "highest_NQR_line_MHz": 0.868}, "O3": {"Vzz_1e21_V_per_m2": -5.2, "asymmetry": 0.76, "isotope": "17O", "quadrupole_coupling_size_MHz": 3.22, "highest_NQR_line_MHz": 0.886}, "O4": {"Vzz_1e21_V_per_m2": -5.8, "asymmetry": 0.8, "isotope": "17O", "quadrupole_coupling_size_MHz": 3.59, "highest_NQR_line_MHz": 0.981}, "O5": {"Vzz_1e21_V_per_m2": 12.1, "asymmetry": 0.51, "isotope": "17O", "quadrupole_coupling_size_MHz": 7.46, "highest_NQR_line_MHz": 2.14}}}, "ground_state": {"method": "r²SCAN", "program": "dft", "energy_above_hull_meV_per_atom": 13, "magnetic_order": "none"}, "notes_on_the_results": {"notes": ["By Löwdin's projections, As's p orbital along the axis of Vzz holds 0.66 electrons, and the two across it 0.65 each on average. These counts move charge from anions to cations, so they compare only between sites with like neighbours, and to about 0.03 electron. In our tests an imbalance of under 0.2 electron followed the gradient poorly.", "Where the asymmetry is near 1, Vzz's sign and axis say little.", "The remaining notes are on the crystal's structure and ground state.", "Another structure of this formula, a measured one (COD 2014585) in space group P3_1, lies 5 meV per atom below the crystal."]}, "run_times": {"this_property": ["r²SCAN single point with electric field gradients (48 atoms, 75 k-points): 32 s on 16 vCPUs (AMD EPYC).", "r²SCAN single point (48 atoms, 75 k-points): 53 s on 16 vCPUs (AMD EPYC).", "Together these used 23 vCPU-minutes."]}}